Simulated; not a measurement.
{"formula": "K3SrAc2O6", "space_group": "C2/m", "property": "electric field gradients and quadrupole couplings", "method": {"name": "r²SCAN", "program": "dft", "known_error": "In our tests on 74 crystals, none a known magnet or with a U, 83 quadrupole couplings lay typically 10% from the measured ones, but small ones can be far off, and in four salts with nearly degenerate d orbitals Fe's Mössbauer splittings were mostly 1.6 to 3 times too large."}, "notes": ["The gradients are for atoms at rest. Vzz is the tensor's principal value of largest size. A coupling is the size of eQVzz/h, for the isotope's tabulated quadrupole moment Q (Stone, IAEA, INDC(NDS)-0833, 2021). A site's number counts its element's sites in the structure's order.", "We haven't compared a gradient at Ac with measurement, so the known error doesn't cover it.", "The gradients are those of the magnetic state, whose order, uneven filling of the orbitals or slight distortion can give a site a gradient or an asymmetry that the structure's symmetry forbids. Where it makes a site's atoms differ, the largest is given. An NQR line leaves out the hyperfine field of that order, which would split it.", "The values leave out spin–orbit coupling.", "The remaining notes are on the crystal's structure and ground state.", "r²SCAN can give a metal moments that are too large, or that the real one lacks, and can choose the wrong order."], "caution": "Some of these results are doubtful; see the notes after them.", "values": {"sites": {"K1": {"Vzz_1e21_V_per_m2": -1.8, "asymmetry": 0.1, "Vzz_axis": "along c", "isotope": "39K", "quadrupole_coupling_size_MHz": 2.62, "highest_NQR_line_MHz": 1.31}, "K2": {"Vzz_1e21_V_per_m2": -1.44, "asymmetry": 0.55, "Vzz_axis": "at 45° to its shortest bond (to O)", "isotope": "39K", "quadrupole_coupling_size_MHz": 2.1, "highest_NQR_line_MHz": 1.1}, "Sr": {"Vzz_1e21_V_per_m2": 6.43, "asymmetry": 0.58, "isotope": "87Sr", "quadrupole_coupling_size_MHz": 47.4, "highest_NQR_line_MHz": 7.68}, "Ac": {"Vzz_1e21_V_per_m2": 45.9, "asymmetry": 0.32}, "O1": {"Vzz_1e21_V_per_m2": -0.29, "asymmetry": 0.83, "isotope": "17O", "quadrupole_coupling_size_MHz": 0.181, "highest_NQR_line_MHz": 0.049}, "O2": {"Vzz_1e21_V_per_m2": 4.85, "asymmetry": 0.23, "isotope": "17O", "quadrupole_coupling_size_MHz": 3.0, "highest_NQR_line_MHz": 0.891}}}, "structure": {"cell": {"a": 6.501, "b": 11.49, "c": 6.598, "beta": 108.24}, "sites": [["K", "2a", 0, 0, 0], ["K", "4g", 0, 0.3396, 0], ["Sr", "2d", 0, 0.5, 0.5], ["Ac", "4h", 0, 0.1643, 0.5], ["O", "4i", 0.2268, 0, 0.7021], ["O", "8j", 0.2426, 0.3312, 0.703]], "relaxed_in": "r²SCAN", "starting_structure": "a calculated one from the Alexandria database"}, "ground_state": {"method": "r²SCAN", "program": "dft", "energy_above_hull_meV_per_atom": 51, "magnetic_order": "ferromagnetic", "kind_of_order_is_decided_in_this_method": false}, "notes_on_the_results": {"notes": ["At Sr, Ac, O1 and O2, a coarser mesh of k-points may change the gradient by up to a quarter, or by 0.04 × 10²¹ V/m² where it is small.", "Where the asymmetry is near 1, Vzz's sign and axis say little.", "The remaining notes are on the crystal's structure and ground state.", "The magnetic order is undecided, since the lowest states are too close to rank with confidence.", "The ground state's Fermi level lies about 0.2 eV below a gap of about 3.8 eV, with 1 hole between them for every 12 atoms. The crystal's carriers and moments are those of holes in its anions' p bands. A functional without exact exchange spreads such holes too far, and so can a hybrid on the same symmetric structure. A real crystal would probably trap them, on single anions or in bonds between two, and not be a magnetic metal."]}, "run_times": {"this_property": ["r²SCAN single point with electric field gradients, 2 runs (12 atoms, spin-polarised): 78 s (448 k-points) and 1.8 min (840 k-points) on 16 vCPUs (Intel Xeon)."]}}